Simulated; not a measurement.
{"material": "amorphous SiO₂/largely crystalline HfO₂ with an oxide layer of 50% Na and 50% Zr", "family": "dipole layers between amorphous silica and largely crystalline hafnia", "design": {"dopant": "Zr", "codopant": "Na", "share": 50}, "added_cations_1e14_per_cm2": {"Na": 3.63, "Zr": 3.63}, "method": "Learned potentials made this structure. NEP89 quenched the two films, and PET-MAD relaxed them, and then, with every mass set to 25 u, melted the middle of the stack at 5000 K, held it at 3200 K for 4.5 ps, cooled it to 1400 K in 9 ps and then to 100 K, and relaxed it. r²SCAN at 500 eV (PAW, Γ point, dipole correction) then relaxed it for up to 12 steps, towards 0.12 eV/Å. Atoms tagged 0 stayed where the potentials put them, and those tagged 2 moved as one body. The undoped stacks' and crystalline oxides' values were calculated beforehand in the DFT code, with the same PAW files. A threshold shift is the vacuum step of a blank, which is the same stack with a layer of HfO₂, less this stack's.", "check_against_measurements": "This method missed its check: for six elements, differences between mean shifts were 0.32 V off, where 0.25 was allowed and predicting no change gives 0.44. That supports a large change's direction, and not its size. The other quantities are unchecked. No measured shift was compared for Na. No measured shift was compared for Zr.", "limits": "There is no silicon channel, gate metal or fixed charge, and the layer was put at the interface by hand. The potentials have no explicit long-range electrostatics. PET-MAD's energies favour large dipoles more than r²SCAN's do, so it probably exaggerates differences between layers. The slab's free faces can set its gap. The melt's height is fixed by an assumed volume for each oxide, which the added thickness mostly repeats.", "note": "This is one small glass. Its step scatters from glass to glass by 0.6 to 1.2 V, depending on the layer, so only the mean of many is a prediction. A state's shares are as the DFT code divides it among the atoms, and another division would give other shares.", "zero_of_the_shifts": "The blank only adds HfO₂ to HfO₂, which should shift nothing, yet its vacuum step lies 0.26 ± 0.05 V from that of the stack with no layer, for an unknown cause. So the zero of these shifts is unsure by about that much, and those from the blank were mostly more negative than the measured ones.", "threshold_shift_of_all_cells_V": {"mean": -0.966, "standard_error": 0.083, "cells": 127, "mean_from_the_stack_with_no_layer": -0.701}, "r2SCAN": {"vacuum_step_hafnia_less_silica_eV": -0.02, "slab_gap_eV": 4.122, "highest_filled_state_shares": {"Si": 0.0, "O": 0.95, "Hf": 0.05, "Na": 0.0, "Zr": 0.0}, "lowest_empty_state_shares": {"Si": 0.19, "O": 0.68, "Hf": 0.02, "Na": 0.08, "Zr": 0.03}, "threshold_shift_V": -2.382, "largest_force_left_eV_per_angstrom": 0.119, "dopants": {"Na": {"effective_coordination_number": 4.2, "oxygen_bond_angstrom": 2.329, "share_of_its_oxygens_on_Si": 0.94, "share_of_its_oxygens_on_Hf": 0.06}, "Zr": {"effective_coordination_number": 4.79, "oxygen_bond_angstrom": 2.047, "share_of_its_oxygens_on_Si": 0.42, "share_of_its_oxygens_on_Hf": 0.68}}, "Si_O_Si_bridges": 41, "oxygens_on_one_Si": 14, "O_O_bonds": 0}, "structure_from_the_learned_potentials": {"cell_angstrom": [10.5, 10.5, 29.0], "elements": "Si O O O O O Si Si Si O O Si O O O O Si O Si O O Si Si O O O Si O O Si O O Si Si O Si O Si O O Si Si Si O O O O O Si O O O O O O O O O Si O O O Si O Si O Si O O O Si O Hf Hf Hf O O O O O O O O O O O O Hf Hf Hf O O Hf Hf Hf O Hf Hf O Hf Hf O O O O O Hf O O O Hf Hf O Hf O O O Hf O Hf O O O O O O O O Hf O O O O O O Hf Hf Hf O Hf O O O O Na O O Zr Zr Zr O O O Na O O O O Na O Na Zr", "tags": "111000101110100101011000000101000111100011001001010100101011011010010101222211222112211111121122212121211122111121112212211112222212212122211122111111111111111111", "positions_angstrom": [[9.34, 5.782, 11.422], [8.938, 5.204, 9.971], [4.981, 9.885, 10.299], [1.648, 9.165, 5.768], [3.771, 7.743, 5.391], [7.476, 1.032, 6.032], [3.362, 2.32, 12.533], [8.667, 5.42, 8.445], [7.164, 4.014, 12.645], [2.861, 0.739, 12.795], [6.382, 3.76, 11.177], [5.131, 8.196, 6.178], [1.904, 9.075, 14.209], [7.151, 5.95, 8.325], [3.136, 3.356, 7.334], [8.803, 7.34, 11.51], [9.757, 3.975, 6.422], [8.569, 4.802, 12.423], [4.71, 3.02, 7.306], [4.241, 2.11, 11.154], [1.859, 4.269, 9.575], [0.182, 9.459, 6.384], [2.316, 7.725, 6.087], [6.136, 0.165, 8.054], [9.752, 8.157, 6.047], [8.655, 4.036, 7.611], [6.038, 0.501, 6.494], [3.686, 8.807, 12.354], [9.465, 2.635, 5.617], [1.042, 4.01, 11.014], [4.958, 1.707, 6.368], [1.26, 6.576, 5.668], [10.224, 6.617, 6.232], [4.706, 8.504, 11.144], [2.128, 3.301, 12.054], [5.58, 2.571, 10.398], [10.15, 0.972, 13.848], [5.891, 5.716, 7.336], [1.317, 1.88, 8.635], [0.708, 3.971, 7.139], [6.391, 10.387, 9.615], [6.566, 5.305, 15.162], [0.189, 0.71, 8.794], [9.818, 6.382, 7.804], [7.928, 9.696, 12.579], [0.458, 9.828, 7.96], [9.933, 0.17, 5.669], [6.684, 1.352, 10.297], [9.016, 1.282, 6.385], [10.316, 3.07, 10.88], [6.062, 6.858, 6.162], [0.222, 0.245, 10.279], [9.345, 1.273, 8.006], [4.539, 5.926, 8.227], [3.776, 7.61, 10.104], [2.402, 7.455, 7.697], [1.46, 7.839, 17.647], [9.585, 5.311, 5.494], [3.22, 9.81, 13.655], [5.649, 4.108, 15.769], [4.741, 8.423, 7.748], [6.144, 7.898, 11.585], [1.438, 5.011, 15.638], [5.104, 2.772, 8.85], [7.682, 8.561, 11.479], [5.697, 9.625, 5.671], [1.774, 3.389, 8.204], [0.485, 5.55, 11.549], [5.662, 4.224, 6.736], [6.397, 5.152, 13.554], [3.788, 7.325, 8.504], [7.556, 9.329, 9.998], [4.313, 4.539, 23.17], [7.813, 9.791, 23.188], [6.062, 1.874, 22.073], [7.813, 0.759, 21.795], [9.721, 7.38, 20.001], [7.738, 1.717, 18.047], [6.064, 8.497, 23.557], [4.314, 3.286, 21.585], [7.816, 8.54, 21.602], [0.768, 3.687, 15.032], [4.786, 9.982, 18.002], [6.06, 5.686, 23.602], [6.059, 0.44, 23.609], [4.242, 2.458, 17.679], [5.998, 2.444, 19.993], [2.619, 5.984, 18.179], [8.047, 8.384, 19.433], [5.914, 6.265, 18.044], [6.032, 7.577, 19.781], [4.313, 0.758, 21.788], [9.15, 5.581, 17.233], [0.709, 2.915, 19.274], [4.312, 9.793, 23.184], [0.812, 0.76, 21.788], [0.812, 4.54, 23.175], [7.904, 3.11, 19.507], [4.315, 8.538, 21.601], [7.164, 2.862, 16.471], [7.811, 4.538, 23.173], [4.512, 5.075, 18.794], [2.562, 0.443, 23.606], [8.079, 4.72, 15.645], [9.575, 7.243, 16.153], [9.571, 4.279, 18.839], [2.564, 7.129, 22.082], [9.559, 3.247, 23.548], [7.918, 6.75, 18.278], [2.953, 4.723, 16.242], [4.088, 3.171, 19.449], [0.866, 8.664, 19.465], [9.566, 8.499, 23.558], [8.864, 0.158, 17.243], [9.673, 9.704, 18.91], [0.352, 1.935, 17.579], [7.813, 6.014, 21.79], [9.562, 1.877, 22.077], [4.193, 7.369, 17.811], [9.564, 7.13, 22.083], [2.564, 5.687, 23.603], [2.524, 7.182, 19.895], [9.531, 1.991, 20.036], [2.444, 9.786, 19.589], [2.485, 2.023, 19.983], [2.564, 3.247, 23.54], [0.808, 3.287, 21.591], [9.564, 0.442, 23.609], [2.563, 1.876, 22.071], [7.812, 3.287, 21.588], [2.157, 4.361, 19.182], [9.562, 5.687, 23.603], [0.814, 6.012, 21.789], [8.783, 1.887, 15.757], [0.813, 8.537, 21.601], [0.549, 1.72, 15.575], [0.813, 9.794, 23.184], [6.063, 7.129, 22.081], [6.061, 3.245, 23.542], [4.092, 8.747, 19.364], [7.092, 4.334, 18.018], [5.793, 1.511, 15.837], [4.314, 6.012, 21.784], [2.563, 8.499, 23.555], [8.568, 2.629, 9.801], [7.342, 9.442, 17.855], [7.404, 2.562, 13.31], [8.255, 0.763, 13.913], [3.908, 2.831, 15.791], [0.73, 8.205, 15.806], [4.172, 2.942, 13.716], [1.435, 6.396, 14.807], [0.727, 5.356, 17.101], [1.901, 7.113, 12.747], [0.016, 10.105, 16.174], [7.673, 10.112, 15.5], [4.463, 9.829, 14.686], [6.224, 6.619, 16.008], [0.547, 1.35, 12.02], [2.481, 1.486, 15.502], [2.653, 0.225, 10.295], [5.714, 10.056, 16.288]]}, "structure_after_r2SCAN": {"cell_angstrom": [10.5, 10.5, 29.0], "elements": "Si O O O O O Si Si Si O O Si O O O O Si O Si O O Si Si O O O Si O O Si O O Si Si O Si O Si O O Si Si Si O O O O O Si O O O O O O O O O Si O O O Si O Si O Si O O O Si O Hf Hf Hf O O O O O O O O O O O O Hf Hf Hf O O Hf Hf Hf O Hf Hf O Hf Hf O O O O O Hf O O O Hf Hf O Hf O O O Hf O Hf O O O O O O O O Hf O O O O O O Hf Hf Hf O Hf O O O O Na O O Zr Zr Zr O O O Na O O O O Na O Na Zr", "tags": "111000101110100101011000000101000111100011001001010100101011011010010101222211222112211111121122212121211122111121112212211112222212212122211122111111111111111111", "positions_angstrom": [[9.149, 5.751, 11.473], [8.836, 5.231, 9.983], [4.834, 9.853, 10.274], [1.648, 9.165, 5.768], [3.771, 7.743, 5.391], [7.476, 1.032, 6.032], [3.116, 2.292, 12.47], [8.667, 5.42, 8.445], [6.852, 4.084, 12.636], [2.583, 0.732, 12.706], [6.171, 3.794, 11.133], [5.131, 8.196, 6.178], [1.497, 9.113, 14.08], [7.151, 5.95, 8.325], [3.136, 3.356, 7.334], [8.607, 7.308, 11.582], [9.757, 3.975, 6.422], [8.315, 4.769, 12.422], [4.71, 3.02, 7.306], [4.043, 2.098, 11.107], [1.779, 4.293, 9.564], [0.182, 9.459, 6.384], [2.316, 7.725, 6.087], [6.136, 0.165, 8.054], [9.752, 8.157, 6.047], [8.655, 4.036, 7.611], [6.038, 0.501, 6.494], [3.429, 8.831, 12.302], [9.465, 2.635, 5.617], [0.864, 3.997, 10.943], [4.958, 1.707, 6.368], [1.26, 6.576, 5.668], [10.224, 6.617, 6.232], [4.525, 8.498, 11.165], [1.882, 3.258, 12.005], [5.423, 2.544, 10.421], [9.688, 1.078, 13.769], [5.891, 5.716, 7.336], [1.317, 1.88, 8.635], [0.708, 3.971, 7.139], [6.264, 10.355, 9.634], [6.054, 5.434, 15.062], [0.189, 0.71, 8.794], [9.818, 6.382, 7.804], [7.674, 9.683, 12.595], [0.458, 9.828, 7.96], [9.933, 0.17, 5.669], [6.522, 1.308, 10.368], [9.016, 1.282, 6.385], [10.162, 3.05, 10.678], [6.062, 6.858, 6.162], [0.202, 0.214, 10.269], [9.345, 1.273, 8.006], [4.539, 5.926, 8.227], [3.686, 7.57, 10.095], [2.402, 7.455, 7.697], [0.852, 7.938, 17.544], [9.585, 5.311, 5.494], [2.85, 9.816, 13.594], [5.115, 4.244, 15.64], [4.741, 8.423, 7.748], [5.941, 7.88, 11.637], [0.818, 5.103, 15.551], [5.104, 2.772, 8.85], [7.48, 8.522, 11.522], [5.697, 9.625, 5.671], [1.774, 3.389, 8.204], [0.291, 5.488, 11.579], [5.662, 4.224, 6.736], [6.034, 5.261, 13.438], [3.788, 7.325, 8.504], [7.398, 9.266, 10.021], [3.632, 4.618, 23.078], [7.133, 9.871, 23.096], [5.382, 1.954, 21.981], [7.132, 0.839, 21.704], [9.058, 7.447, 19.894], [7.152, 1.842, 17.929], [5.384, 8.576, 23.465], [3.634, 3.365, 21.493], [7.136, 8.62, 21.511], [0.12, 3.792, 14.958], [4.194, 10.078, 17.989], [5.38, 5.766, 23.51], [5.379, 0.52, 23.517], [3.56, 2.531, 17.58], [5.339, 2.512, 19.886], [1.994, 6.062, 18.094], [7.396, 8.477, 19.353], [5.268, 6.352, 17.928], [5.376, 7.653, 19.683], [3.632, 0.838, 21.696], [8.554, 5.718, 17.193], [0.056, 3.005, 19.217], [3.632, 9.872, 23.093], [0.132, 0.839, 21.697], [0.132, 4.62, 23.083], [7.236, 3.208, 19.412], [3.635, 8.618, 21.509], [6.643, 2.979, 16.343], [7.131, 4.618, 23.081], [3.877, 5.144, 18.68], [1.882, 0.522, 23.514], [7.555, 4.86, 15.578], [8.996, 7.389, 16.099], [8.938, 4.371, 18.748], [1.884, 7.208, 21.99], [8.879, 3.326, 23.456], [7.258, 6.879, 18.16], [2.351, 4.811, 16.101], [3.425, 3.242, 19.355], [0.228, 8.726, 19.383], [8.885, 8.579, 23.466], [8.336, 0.285, 17.206], [9.061, 9.781, 18.849], [-0.265, 1.98, 17.527], [7.133, 6.094, 21.698], [8.882, 1.957, 21.985], [3.56, 7.454, 17.706], [8.884, 7.209, 21.991], [1.884, 5.767, 23.511], [1.866, 7.246, 19.801], [8.858, 2.086, 19.943], [1.796, 9.847, 19.519], [1.821, 2.101, 19.889], [1.884, 3.327, 23.449], [0.128, 3.366, 21.499], [8.884, 0.522, 23.518], [1.882, 1.955, 21.979], [7.132, 3.366, 21.496], [1.518, 4.439, 19.094], [8.882, 5.767, 23.511], [0.134, 6.091, 21.697], [8.273, 1.984, 15.68], [0.133, 8.617, 21.509], [0.012, 1.827, 15.509], [0.132, 9.873, 23.092], [5.383, 7.209, 21.989], [5.381, 3.324, 23.45], [3.445, 8.82, 19.286], [6.467, 4.44, 17.916], [5.243, 1.641, 15.818], [3.634, 6.091, 21.692], [1.882, 8.579, 23.463], [8.356, 2.629, 9.705], [6.747, 9.603, 17.812], [6.959, 2.644, 13.342], [7.807, 0.818, 13.878], [3.379, 2.956, 15.697], [0.159, 8.307, 15.704], [3.9, 2.93, 13.655], [0.802, 6.484, 14.712], [0.131, 5.457, 17.021], [1.611, 7.127, 12.756], [-0.538, 10.212, 16.078], [7.151, 10.234, 15.469], [4.033, 9.861, 14.673], [5.642, 6.736, 15.888], [0.259, 1.371, 12.014], [1.941, 1.649, 15.309], [2.509, 0.118, 10.38], [5.198, 10.198, 16.319]]}, "run_times": ["melt and quench of 2 cells with the learned potential PET-MAD, 64 runs (162 atoms): 2,088 to 6,656 s each on 4 vCPUs (AMD EPYC, Intel Xeon).", "r²SCAN relaxation, 127 runs (162 atoms): 109 to 982 s each on 16 vCPUs (AMD EPYC, Intel Xeon).", "HSE06 single point, 4 runs (162 atoms): 477 to 1,001 s each on 16 vCPUs (AMD EPYC, Intel Xeon)."]}